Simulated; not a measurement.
{"formula": "La2Ni4AuSn3", "space_group": "P-4m2", "property": "Mössbauer parameters", "of": {"nucleus": "119Sn"}, "method": {"name": "r²SCAN", "program": "dft", "known_error": "In our tests its isomer shifts missed 27 measured ones by 0.12 mm/s on average, and its splittings were typically a quarter off, and too large for tin(II)."}, "notes": ["The parameters are for atoms at rest. Velocities are for the γ ray of 23.87 keV. The splitting has the sign of eQVzz, for the excited level's tabulated quadrupole moment Q of −132 mb (Stone, IAEA, INDC(NDS)-0833, 2021). A site's number counts its element's sites in the structure's order.", "The isomer shift is against CaSnO₃ or SnO₂, from the density at the nucleus by a straight line that is fitted to the measured shifts of 27 sites. How well it ranks similar crystals hasn't been tested.", "Spin–orbit coupling is left out, which can move the gradients at and beside Au and Sn. In our tests it moved some heavy elements' by next to nothing, and Bi's in Bi₂Se₃ by over half."], "values": {"sites": {"Sn1": {"isomer_shift_mm_per_s": 1.82, "quadrupole_splitting_mm_per_s": 0.71, "Vzz_1e21_V_per_m2": -8.58, "asymmetry": 0, "Vzz_axis": "along c"}, "Sn2": {"isomer_shift_mm_per_s": 1.68, "quadrupole_splitting_mm_per_s": -0.04, "Vzz_1e21_V_per_m2": 0.46, "asymmetry": 0.17, "Vzz_axis": "at right angles to c"}}, "mean_isomer_shift_mm_per_s": 1.72}, "structure": {"cell": {"a": 4.458, "c": 10.043}, "sites": [["La", "2g", 0, 0.5, 0.2471], ["Ni", "1a", 0, 0, 0], ["Ni", "1b", 0.5, 0.5, 0], ["Ni", "2g", 0, 0.5, 0.6277], ["Au", "1c", 0.5, 0.5, 0.5], ["Sn", "1d", 0, 0, 0.5], ["Sn", "2g", 0, 0.5, 0.8771]], "relaxed_in": "r²SCAN", "starting_structure": "a calculated one from the Alexandria database"}, "ground_state": {"method": "r²SCAN", "program": "dft", "energy_above_hull_meV_per_atom": 57, "magnetic_order": "none"}, "notes_on_the_results": {"notes": ["By Löwdin's projections, Sn1's valence shell holds 1.46 s and 3.13 p electrons, of which the p orbital along the axis of Vzz holds 1.06 electrons, and the two across it 1.04 each on average; Sn2's valence shell holds 1.41 s and 3.14 p electrons, of which the p orbital along the axis of Vzz holds 1.05 electrons, and the two across it 1.05 each on average. These counts move charge from anions to cations, so they compare only between sites with like neighbours, and to about 0.03 electron. In our tests an imbalance of under 0.2 electron followed the gradient poorly. In a few test crystals an s electron was worth about +3.6 mm/s of shift, and a p electron −0.4."]}, "run_times": {"this_property": ["r²SCAN single point with electric field gradients, 2 runs (10 atoms): 28 s (968 k-points) and 41 s (1,960 k-points) on 16 vCPUs (AMD EPYC).", "r²SCAN single point (10 atoms, 432 k-points): 66 s on 4 vCPUs (AMD EPYC).", "Together these used 23 vCPU-minutes."]}}